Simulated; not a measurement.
{"formula": "Ba2LaTi2O7", "space_group": "I4/mmm", "property": "plasma frequency and Fermi velocity", "method": {"name": "r²SCAN+U (U = 1.4 eV on Ti)", "program": "The DFT code and BoltzTraP2 26.3.1", "known_error": "In our tests on 28 metals, its plasma frequencies missed the measured ones by 13% in the median and were mostly too high, most of all in the magnets Fe and FeSn, at 1.7 and 2.6 times the measured."}, "notes": ["BoltzTraP2 interpolated the bands from 514 irreducible k-points. The sums over the Fermi surface are at 300 K, without spin–orbit coupling, averaged over magnetic domains. The plasma frequency is Drude's, unscreened. All electrons are taken to have one mean free path λ, which isn't calculated. Correlations that make electrons heavier are left out.", "These figures depend on the U, and this method can leave a real Mott insulator metallic.", "These are the figures of the magnetic order that is given, and can change much with that order.", "The remaining notes are on the crystal's structure and ground state.", "r²SCAN+U can choose the wrong magnetic order, or give one to a crystal that really has none.", "A U can give moments to a compound with one d electron that really has none, as it does the metal SrVO₃, and VO₂, whose ions really pair."], "caution": "Some of these results are doubtful; see the notes after them.", "structure": {"cell": {"a": 4.008, "c": 21.002}, "sites": [["Ba", "4e", 0, 0, 0.182], ["La", "2a", 0, 0, 0], ["Ti", "4e", 0, 0, 0.4063], ["O", "2b", 0, 0, 0.5], ["O", "4e", 0, 0, 0.3129], ["O", "8g", 0, 0.5, 0.0869]], "relaxed_in": "r²SCAN+U (U = 1.4 eV on Ti)", "starting_structure": "a calculated one, made by putting other elements into a structure from the Materials Project or the Crystallography Open Database and relaxing it with the learned potential PET-OMat"}, "values": {"plasma_frequency_eV": 1.48, "rms_fermi_velocity_1e5_m_per_s": 3.62, "resistivity_times_mean_free_path_1e-16_ohm_m2": 81.6, "lowest_plasma_frequency_eV": 0.02, "highest_plasma_frequency_eV": 1.81, "resistivity_times_mean_free_path_along_best_axis_1e-16_ohm_m2": 54.4, "resistivity_times_mean_free_path_along_worst_axis_1e-16_ohm_m2": null}, "ground_state": {"method": "r²SCAN+U", "program": "dft", "energy_above_hull_meV_per_atom": 8, "magnetic_order": "antiferromagnetic"}, "notes_on_the_results": {"notes": ["The plasma frequency is 1.81 eV in the ab plane and 0.02 along c, with a root mean square of 1.48. On their own k-mesh, these sums have 0.090 states per eV and atom at the Fermi level.", "The resistivity times λ is 54.4 × 10⁻¹⁶ Ω m² in the ab plane and over 100000 along c, with a harmonic mean of 81.6. A product of over 999 isn't given as a value, since it is only rough, and the k-mesh's noise can make it far too low.", "A plasma frequency under 0.2 eV may be mostly the k-mesh's noise.", "The remaining notes are on the crystal's structure and ground state.", "In its magnetic order, a distortion strains the crystal by up to 0.4%, which is averaged out in the structure that is given.", "The ground state's Fermi level lies about 0.8 eV above a gap of about 2.6 eV, with 2 electrons between them for every 24 atoms.", "The crystal comes out as a metal with its U, which suits insulators: a U favours moments, and an order of charges or orbitals that would open a gap can be missed."]}, "run_times": {"this_property": ["r²SCAN+U single point with band energies, 5 runs (24 atoms, 288 k-points, spin-polarised): from 45 s (bands at 69 k-points) to 96 s (bands at 514 k-points) on 16 vCPUs (AMD EPYC), summing to 6.5 min.", "BoltzTraP2, band interpolation and Boltzmann transport, 3 runs (24 atoms, 10 bands): from 2 s (69 irreducible k-points) to 4 s (514 irreducible k-points) on 4 vCPUs (AMD EPYC), summing to 8 s.", "Together these used 1.7 vCPU-hours."]}}